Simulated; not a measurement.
{"formula": "Ni2HfSn", "space_group": "Fm-3m", "property": "sound speeds, the Debye temperature, and rough estimates of the thermal conductivity", "method": {"name": "Christoffel's equation for sound, starting from the crystal as relaxed in PBE+D3", "program": "dft", "run_in": "PBE+D3", "by_quantity": ["Debye temperature, longitudinal speed of sound, transverse speed of sound: PBE+D3, from the elastic constants"], "in_general": "The elastic constants, from strained cells in the ground state's own method, give the speeds and the Debye temperature. Cahill's model gives the conductivity of a glass, and Slack's formula a rough one for the crystal, with no scattering calculated and the anharmonicity guessed from Poisson's ratio. In our test on 51 measured crystals, with r²SCAN's elastic constants, Slack's was typically off by a factor of 2.6, either way. The ground state's own program gives the stresses. Our own scripts fit the elastic constants to them, and apply the published formulas."}, "values": {"longitudinal_sound_speed_of_a_polycrystal_in_km/s": 4.55, "shear_sound_speed_of_a_polycrystal_in_km/s": 2.17, "Debye_mean_of_the_sound_speeds_in_km/s": 2.4, "highest_sound_speed_in_any_direction_in_km/s": 4.93, "lowest_sound_speed_in_any_direction_in_km/s": 1.55, "acoustic_impedance_of_a_polycrystal_in_MRayl": 52.1, "Debye_temperature_from_the_elastic_constants_in_K": 290, "least_lattice_thermal_conductivity_at_300_K_by_Cahill's_model_in_W/(m_K)": 0.75, "lattice_thermal_conductivity_at_300_K_by_Slack's_formula_in_W/(m_K)": null}, "structure": {"cell": {"a": 6.219}, "sites": [["Ni", "8c", 0.25, 0.25, 0.25], ["Hf", "4a", 0, 0, 0], ["Sn", "4b", 0.5, 0.5, 0.5]], "relaxed_in": "PBE+D3", "starting_structure": "a measured one from the Crystallography Open Database"}, "notes_on_the_results": {"notes": ["Sound, from the elastic constants by the DFT code's PBE+D3: in a polycrystal 4.55 km/s lengthwise and 2.17 in shear, from a bulk modulus of 165 GPa, a shear modulus of 54.2 GPa and a density of 11.45 g/cm³. Its acoustic impedance is 52.1 MRayl.", "The three waves' speeds in km/s are 4.20, 2.73 and 2.73 along a. Over all directions they range from 1.55 to 4.93.", "Debye temperature: 290 K, from a mean speed of 2.40 km/s, which is over the single crystal's directions and weights the slowest waves most.", "Cahill's model gives 0.75 W/(m K) at 300 K for the conductivity that its lattice would have as a glass, which is roughly the least that it could have.", "In PBE+D3 it is a metal, whose electrons carry and scatter heat, so Slack's estimate is left out."]}, "run_times": {"this_calculation": ["PBE+D3 relaxation in a fixed cell for the elastic constants, 2 runs (4 atoms, 17×17×17 k-mesh, 3 steps): 15 to 23 s each on 16 vCPUs (AMD EPYC)."]}}